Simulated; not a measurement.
{"formula": "Th3AlC3", "space_group": "P4/mmm", "property": "orbital make-up of the electronic states", "method": {"name": "r²SCAN, with Löwdin's projections of the states", "program": "our DFT code", "known_error": "In our tests on 61 crystals, our DFT code and VASP agreed within 0.05 eV on a centre and 1 point on a share nine times in ten, but another choice of orbitals often changes a share by 10 to 60% of itself, and typically moves a centre by 0.1 eV, or by 0.3 for an early metal's d and 0.7 for a metal's p."}, "notes": ["Our DFT code projects the states on free atoms' orbitals, made orthogonal by Löwdin's method, and our own script averages over energy, so counts and shares are approximate.", "A shell's centre is the mean energy of the middle 80% of its filled states, over all its element's atoms, and its marks are the means around their 10% and 90% points. Its count includes its share of the bonds, so a formally empty shell has one too.", "Energies are from the Fermi level, and states are counted down to −12 eV, or −17 for Th 6d, Al 3p and C 2p. A shell may have gaps between its marks, so its centre is a mean and needn't be a level. Weight in a distant band can pull a mark far out, and the centre too.", "Densities of states are of both spins, and are converged to about 5%, except beside narrow peaks and in dips. Those at the Fermi level are averaged over about 0.1 eV, so beside a steep edge they take in its tail.", "The rest of the states lies in shells that aren't named, such as most elements' outer s, or in no orbital, as between the atoms. Most metals' empty p shells aren't projected on, so their neighbours' counts and shares take in part of that weight.", "The d shell of Th is wide enough to take in part of the neighbours' states, so its weight in the filled states and at the Fermi level can be too high.", "The f shell of Th is empty in the free atom, so its count is mixed in from other states, and its weight in the filled states and at the Fermi level depends much on the projection.", "These states are calculated without spin–orbit coupling, which would split Th 5f and Th 6d."], "structure": {"cell": {"a": 3.816, "c": 9.148}, "sites": [["Th", "1a", 0, 0, 0], ["Th", "2h", 0.5, 0.5, 0.2857], ["Al", "1b", 0, 0, 0.5], ["C", "1c", 0.5, 0.5, 0], ["C", "2g", 0, 0, 0.2763]], "relaxed_in": "r²SCAN", "starting_structure": "a calculated one from the Alexandria database"}, "values": {"filled_shells": {"Th 6d": {"electrons_per_atom": 2.4, "centre_eV": null, "lower_mark_eV": null, "upper_mark_eV": -0.7}, "Th 5f": {"electrons_per_atom": 0.5, "centre_eV": -1.78, "lower_mark_eV": -6.1, "upper_mark_eV": -0.3}, "Al 3p": {"electrons_per_atom": 1.8, "centre_eV": null, "lower_mark_eV": null, "upper_mark_eV": -0.5}, "C 2p": {"electrons_per_atom": 3.2, "centre_eV": -2.1, "lower_mark_eV": -4.0, "upper_mark_eV": -0.8}}, "states_at_the_fermi_level_per_eV_per_atom": 0.3, "mean_states_per_eV_per_atom_in_ranges_from_the_fermi_level": {"−1.5 to 0 eV": 0.64, "−0.3 to 0 eV": 0.34, "0 to 0.3 eV": 0.31, "0 to 1.5 eV": 0.4}, "shares_at_the_fermi_level_percent": {"Th 6d": 34, "C 2p": 25, "Th 5f": 22, "Al 3p": 11, "the rest": 8}, "states_at_the_fermi_level_per_eV_per_atom_of_its_element": {"Th 6d": 0.24, "Th 5f": 0.16, "Al 3p": 0.23, "C 2p": 0.17}}, "ground_state": {"method": "r²SCAN", "program": "our DFT code", "energy_above_hull_meV_per_atom": 6, "magnetic_order": "none"}, "notes_on_the_results": {"notes": ["Part of Th 6d lies far down, among the s bands, which pull its lower mark down to −8.6 eV, and can pull its centre too, which comes out at −2.72 eV, so neither is given as a value.", "Part of Al 3p lies far down, among the s bands, which pull its lower mark down to −9.3 eV, and can pull its centre too, which comes out at −2.89 eV, so neither is given as a value.", "Within 1.5 eV of the Fermi level the density of states, per eV and atom and averaged over about 0.1 eV, is highest (1.02) at −1.30 eV. Within 1.5 eV of the Fermi level it is lowest (0.30) at the Fermi level."]}, "run_times": {"this_property": ["Our DFT code, r²SCAN single point with density of states (7 atoms, 324 k-points, 2,023-point k-mesh for the density of states): 37 s on 4 vCPUs (Intel Xeon)."]}}